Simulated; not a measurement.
{"formula": "MgPaSbO6", "space_group": "P-31c", "property": "refractive index and optical absorption", "method": {"name": "r²SCAN by independent particles, moved to HSE06's gap, without excitons, local fields, phonons or spin–orbit coupling", "program": "dft", "known_error": "In our tests on 54 crystals with direct gaps over 1.2 eV, it missed the refractive index measured below the gap by 3% on average, while Abbe numbers were about a quarter too high, and absorption near the edge was often only half the measured."}, "notes": ["If p, d or f levels of Pa and Sb form a band edge, spin–orbit coupling mixes them, which can brighten a weak or forbidden transition, though not one that parity forbids, and can shrink the spread between polarisations. r²SCAN misplaces the f levels of Pa, so the transitions from or to them are unreliable.", "The onsets share the error of HSE06's gap. In our three tests on gaps that end in an empty f level, HSE06 without spin–orbit coupling lay 0 to 1.1 eV above the measured optical gap.", "Coordinates of k are in the reciprocal axes of the conventional cell.", "The remaining notes are on the crystal's structure and ground state.", "Few compounds of Pa have been made, so a missing competing phase is likelier than usual.", "Where empty 5f levels set the gap, that in r²SCAN can be far narrower than a hybrid functional's, and we haven't tested it against measurement.", "With spin–orbit coupling a gap in r²SCAN is usually too narrow, so it needn't be nearer the real one than the gap without."], "caution": "Some of these results are doubtful; see the notes after them.", "structure": {"cell": {"a": 5.189, "c": 9.574}, "sites": [["Mg", "2c", "1/3", "2/3", 0.25], ["Pa", "2b", 0, 0, 0], ["Sb", "2d", "2/3", "1/3", 0.25], ["O", "12i", 0.0142, 0.351, 0.6343]], "relaxed_in": "r²SCAN", "starting_structure": "a calculated one from the Alexandria database"}, "values": {"refractive_index_at_long_wavelengths": 1.96, "electronic_permittivity": 3.84, "refractive_index_at_589_nm": 2.0, "refractive_index_at_589_nm_by_polarisation": {"across c": 2.0, "along c": 1.99}, "birefringence_at_long_wavelengths": 0.003, "birefringence_at_589_nm": 0.003, "abbe_number": 38, "onset_of_direct_absorption_at_1_per_μm_eV": 4.78, "onset_above_band_gap_eV": 0.17, "onset_of_direct_absorption_at_10_per_μm_eV": 5.41, "direct_absorption_at_589_nm_per_μm": 0, "efficiency_of_an_ideal_solar_cell_0.5_μm_thick_by_direct_absorption_percent": 0.0}, "ground_state": {"method": "r²SCAN", "program": "dft", "energy_above_hull_meV_per_atom": 17, "magnetic_order": "none"}, "notes_on_the_results": {"notes": ["Every transition is moved up by 1.38 eV, which makes the least direct gap 4.73 eV, as in HSE06. The band gap in HSE06 is 4.60 eV, and without phonons nothing is absorbed between the two.", "The transition across r²SCAN's least direct gap, at a point near k = (0.21, 0, 0), is forbidden or nearly so: its Kane energy 2|p|²/m is under 0.01 eV. The first transition at that point whose mean Kane energy is 1 eV or more lies 2.47 eV higher.", "Some polarisation reaches 1 per μm at 4.77 eV, and at 4.86 eV all of them do, a spread of 0.09 eV. By axis, it is first reached at 4.77 eV across c and 4.86 eV along c.", "Up to 12 eV, the mean ε₂, smoothed by 0.1 eV, has peaks of 4.3 at 7.5 eV, 4.2 at 8.4 eV and 4.7 at 10.5 eV.", "Spin–orbit coupling, which is left out, narrows the least direct gap by 0.09 eV, and may move the onsets by as much."]}, "run_times": {"this_property": ["HSE06 single point with band energies (18 atoms, 32 k-points, bands at 2 k-points): 41 s on 16 vCPUs (AMD EPYC).", "r²SCAN single point with independent-particle optics (18 atoms, 75 k-points, 149 bands, k·p interpolation between the k-points): 53 s on 4 vCPUs (AMD EPYC).", "r²SCAN single point with independent-particle optics (18 atoms, 75 k-points, 1 k-point for the optics, 52 empty bands): 14 s on 4 vCPUs (AMD EPYC).", "Together these used 15 vCPU-minutes."]}}